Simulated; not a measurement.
{"what": "The least recoil energy that knocks O off a surface, as in sputtering and in the ion step of plasma atomic layer etching", "surface": "bare TiN(100), then modified (N replaced by 2 O: 8 in the cell, or 11.2 per nm²)", "kick": "It's given to the O atom, along the outward normal.", "series": "Other records change the material, its ending, the modifier, its coverage, the kicked atoms or the angle.", "method": "Born–Oppenheimer molecular dynamics in plane-wave PAW DFT, with r²SCAN in VASP, a cutoff of 400 eV and no dipole correction. It has a shifted 2×2 mesh, Gaussian smearing of 0.2 eV, whose free energy it follows, and the PAW files N, O and Ti_pv.", "search": "The kicked atoms are given one common velocity, and the rest start still, at 0 K. Velocity Verlet moves them on VASP's forces, with no thermostat and a time step that keeps each move under about 0.1 Å. As bonds stretch, the electrons are solved again from spin-polarised starts, and a lower state is taken. A trial near the threshold then goes back to about where that state became the lower. The energy that it still gains is added to the outward motion of the kicked atoms and their ligands. A trial ends once the leading atom has turned back, or has come clear, with whatever it carries, by 2.5 Å more than the covalent radii's sum and at least 4 Å, or by 0.8 Å less once it's over the whole slab and pulled by under 0.2 eV/Å. One that does neither in 1.6 ps or 700 steps, or that nears the slab's next image, counts as not leaving. One that is clear counts as leaving if it has energy to spare. That is its kinetic energy along the normal, less the binding that remains and the numerical drift of the total energy, of which a hot molecule, or one with atoms that weren't kicked, is charged only its rise's share. The binding comes from the slab and the fragment calculated apart, each neutral and as it stands. Kicks are tried until one that takes it off and one that doesn't lie within 6%. That assumes that a stronger kick never does less, which can fail where the atom runs into others or can take them with it. Where that seemed likely, a weaker kick was tried too.", "limits": "This is one site and one direction, and counts only the first flight. What leaves is taken to be neutral, and the electrons stay in their lowest state that was found. Their total spin is free to change, which a real flight may be too quick for, and would then cost more. There are no vibrations, which would spread the threshold, and no spin–orbit coupling, which would lower it for a heavy open-shell atom. It isn't the ion energy at which sputtering begins, since an ion passes on only part of its energy, and that has to be turned outwards.", "check_against_measurements": "Three thresholds in r²SCAN were checked against electron-beam damage. A threshold's largest part is the energy to free an atom, which was checked by 24 elements' cohesive energies, without zero-point or spin–orbit terms. In r²SCAN those are a mean of 0.36 eV (6%) off, and the differences between elements 0.51 eV (25%), of which 94% have the right sign. The three thresholds meet the marks that were set beforehand, and those differences miss theirs, of 20%. Neither check has a surface of this sort, so it's unchecked.", "slab": "Ti₃₂N₂₄O₁₆, over 71 Å². The slab was cut from the bulk crystal, with 4 atomic layers. The lowest 2 are held at the bulk's places. The modified layer is the lowest, in r²SCAN+rVV10 in our DFT code, of those that learned potentials proposed after 25,589 trial structures. A plasma leaves a layer that is less ordered, and often thicker. Its lattice is r²SCAN+rVV10's, from our DFT code. Its free atoms were relaxed in r²SCAN in VASP, to a largest force of 0.03 eV/Å.", "threshold_in_r²SCAN": {"eV": 11.0, "between_eV": [10.72, 11.31], "found": "as the middle of those two kicks, to within 2.7%", "the_O_leaves_just_above_it_as": "O", "ratio_to_the_frozen_removal_energy": 1.2}, "the_kicked_atoms": {"about": "In r²SCAN, before the kick. Bonds are judged by distance, up to 1.25 times the covalent radii's sum, but none is counted between a compound's cations, and only one for an H on a non-metal. Bader's charges scatter by about 0.1 e between like atoms.", "kicked_mass_Da": 16.0, "depth_of_the_O_under_the_highest_atom_Å": 0.08, "bonds_to_the_rest_Å": {"O–Ti": [1.81, 1.86]}, "Bader_charges_e": {"the_kicked_O": -1.11, "mean_of_the_atoms_that_hold_it": {"Ti": 2.13}}}, "frozen_removal_energy": {"about": "The energy to take the kicked atoms far away with every atom frozen, theirs and the slab's, as single points on the r²SCAN structure. The slab and the free atoms are each neutral, and each the lowest that a few starting spins led to. The other methods start from r²SCAN's electronic states, and only rVV10 has long-range dispersion. Nothing relaxes, so it's more than a desorption energy.", "eV": {"r²SCAN": 9.18, "r²SCAN+rVV10": 9.27, "PBEsol": 9.61, "RPBE": 8.69}, "the_methods": "agree that it costs energy", "spread_eV": 0.93, "spread_%_of_r²SCAN's": 10.1, "moments_in_r²SCAN_μB": {"free O": 2, "the slab that is left": 0.19}}, "trials_in_r²SCAN": [{"kick_eV": 10.72, "outcome": "the O turned back", "after_fs": 167, "steps_calculated": 79, "highest_rise_Å": 4.03, "gained_by_changes_of_spin_state_eV": 0.01, "drift_of_the_total_energy_%_of_the_kick": 0.1}, {"kick_eV": 11.31, "outcome": "O leaves", "after_fs": 82, "steps_calculated": 57, "highest_rise_Å": 4.34, "kinetic_energy_along_the_normal_eV": 0.66, "binding_that_remains_eV": 0.59, "spare_eV": 0.16, "gained_by_changes_of_spin_state_eV": 0.04, "drift_of_the_total_energy_%_of_the_kick": -0.8}, {"kick_eV": 13.15, "outcome": "O leaves", "after_fs": 49, "steps_calculated": 46, "highest_rise_Å": 4.04, "kinetic_energy_along_the_normal_eV": 3.22, "binding_that_remains_eV": 0.58, "spare_eV": 2.6, "gained_by_changes_of_spin_state_eV": 0.01, "drift_of_the_total_energy_%_of_the_kick": 0.3}], "the_slowest_flight_that_left": {"about": "In r²SCAN, after the kick of 11.31 eV. The rise, the kinetic energy and the pull are along the normal, for the centre of mass of the kicked atoms with any ligands that hung on them, less any that have broken away. Their moment is that within the PAW spheres, which hold only part of it.", "columns": ["fs", "rise_Å", "kinetic_energy_eV", "the_cell's_potential_energy_eV", "pull_back_eV_per_Å", "moment_μB"], "rows": [[4.71, 0.54, 9.91, 1.38, 4.62, 0.0], [9.97, 1.07, 7.06, 4.08, 5.66, 0.0], [15.22, 1.51, 4.71, 6.14, 4.91, 0.0], [22.88, 2.03, 3.17, 7.45, 2.28, 0.86], [31.93, 2.54, 2.16, 8.22, 1.65, 1.06], [42.42, 3.02, 1.48, 8.83, 1.19, 1.15], [56.5, 3.56, 0.99, 9.34, 0.65, 1.23], [72.25, 4.06, 0.73, 9.59, 0.33, 1.25]], "hardest_pull_eV_per_Å": 5.66, "at_a_rise_of_Å": 1.07, "as_O_comes_clear": {"angle_from_the_normal_deg": 40, "kinetic_energy_of_its_sideways_motion_eV": 0.46, "kinetic_energy_of_the_slab_eV": 0.53, "largest_move_of_an_atom_of_the_slab_Å": 0.52}}, "least_energy_of_a_particle_that_could_give_the_kick": {"about": "By the kinematics of one elastic head-on collision, from the r²SCAN threshold. They hold only for one direct hit from behind the atom, as by an electron that has crossed a thin foil, and aren't thresholds for a plasma's ions.", "an_ion_eV": {"He": 17.2, "Ne": 11.2, "Ar": 13.5, "Kr": 20.5, "Xe": 28.4}, "an_electron_keV": 74.8}, "tests_of_the_method": {"The frozen removal energy in r²SCAN on a shifted 4×4 mesh": {"eV": 9.22, "difference_eV": 0.04, "difference_%": 0.5}, "The frozen removal energy in r²SCAN with harder or semicore PAW files at 600 eV": {"eV": 9.32, "difference_eV": 0.13, "difference_%": 1.5}}, "structure": {"about": "In Å, with atoms counted from 0.", "cell": [[8.449, 0.0, 0.0], [0.0, 8.449, 0.0], [0.0, 0.0, 22.5]], "symbols": ["Ti", "Ti", "Ti", "Ti", "Ti", "Ti", "Ti", "Ti", "N", "N", "N", "N", "N", "N", "N", "N", "Ti", "Ti", "Ti", "Ti", "Ti", "Ti", "Ti", "Ti", "N", "N", "N", "N", "N", "N", "N", "N", "Ti", "Ti", "Ti", "Ti", "N", "N", "Ti", "Ti", "Ti", "Ti", "N", "N", "Ti", "Ti", "Ti", "Ti", "N", "N", "Ti", "Ti", "Ti", "Ti", "O", "N", "O", "O", "O", "O", "O", "N", "O", "O", "O", "O", "O", "O", "O", "O", "O", "O"], "positions": [[2.112, 4.224, 2.0], [4.224, 6.336, 2.0], [2.112, 0.0, 2.0], [4.224, 2.112, 2.0], [6.336, 4.224, 2.0], [0.0, 6.336, 2.0], [6.336, 0.0, 2.0], [0.0, 2.112, 2.0], [4.224, 4.224, 2.0], [6.336, 6.336, 2.0], [4.224, 0.0, 2.0], [6.336, 2.112, 2.0], [0.0, 4.224, 2.0], [2.112, 6.336, 2.0], [0.0, 0.0, 2.0], [2.112, 2.112, 2.0], [4.224, 4.224, 4.112], [6.336, 6.336, 4.112], [4.224, 0.0, 4.112], [6.336, 2.112, 4.112], [0.0, 4.224, 4.112], [2.112, 6.336, 4.112], [0.0, 0.0, 4.112], [2.112, 2.112, 4.112], [6.336, 4.224, 4.112], [0.0, 6.336, 4.112], [6.336, 0.0, 4.112], [0.0, 2.112, 4.112], [2.112, 4.224, 4.112], [4.224, 6.336, 4.112], [2.112, 0.0, 4.112], [4.224, 2.112, 4.112], [6.36, 4.228, 6.264], [0.009, 6.316, 6.325], [6.313, 0.001, 6.3], [-0.002, 2.137, 6.262], [0.001, 4.224, 6.215], [0.0, 0.0, 6.247], [-1.095, 3.091, 9.409], [0.147, 6.318, 10.107], [0.012, 0.011, 8.326], [2.051, 4.108, 10.074], [-2.108, 6.334, 6.202], [2.115, 6.337, 6.2], [10.583, -0.004, 6.259], [4.225, 2.087, 6.258], [10.54, -4.229, 6.3], [4.231, -2.094, 6.325], [4.222, -0.001, 6.214], [4.229, -4.226, 6.246], [4.213, -2.05, 10.11], [3.094, 1.161, 9.374], [4.258, -4.233, 8.325], [6.233, 0.097, 10.077], [2.197, 4.168, 8.267], [6.333, 2.108, 6.181], [1.94, -2.323, 10.478], [2.19, 2.29, 10.47], [5.986, -1.816, 10.547], [4.213, -2.211, 8.29], [-2.222, 4.086, 8.337], [2.107, 2.115, 6.18], [4.199, -0.036, 10.271], [1.986, 0.132, 8.322], [0.017, -2.013, 8.291], [-0.069, 2.046, 8.305], [-0.329, 8.135, 10.336], [3.92, 4.518, 10.329], [4.16, 2.187, 8.291], [0.035, 4.333, 10.296], [-2.037, 0.039, 8.267], [6.446, 1.938, 10.464]], "held_atoms": [0, 1, 2, 3, 4, 5, 6, 7, 8, 9, 10, 11, 12, 13, 14, 15, 16, 17, 18, 19, 20, 21, 22, 23, 24, 25, 26, 27, 28, 29, 30, 31], "kicked_atoms": [57], "direction_of_the_kick": [0, 0, 1], "moves_of_over_0.2_Å_by_the_end_of_the_trial_at_11.31_eV": {"Ti 41": [0.12, -0.22, 0.46], "Ti 46": [-0.03, -0.03, 0.2], "Ti 52": [-0.15, -0.14, 0.15], "O 54": [-0.04, -0.18, 0.24], "O 57": [0.27, 1.44, 4.34], "O 67": [0.02, 0.03, 0.21], "O 69": [0.09, -0.12, 0.15]}}, "run_times": ["r²SCAN relaxation in VASP (72 atoms): 930 s on 32 vCPUs (AMD EPYC).", "single point in VASP (r²SCAN), 8 runs (71 to 72 atoms): 202 to 2,529 s each on 32 vCPUs (AMD EPYC, Intel Xeon).", "single points of a free atom or molecule in VASP, in several spin states (r²SCAN), 2 runs (1 atoms): 37 to 46 s each on 16 vCPUs (AMD EPYC).", "a leg of a r²SCAN trajectory in VASP, 12 runs (72 atoms): 2,892 to 8,287 s each on 32 vCPUs (AMD EPYC, Intel Xeon).", "single points in VASP (r²SCAN, r²SCAN+rVV10, PBEsol, RPBE), 2 runs (71 to 72 atoms): 326 to 1,293 s each on 32 vCPUs (AMD EPYC, Intel Xeon).", "single points of a free atom or molecule in VASP, in several spin states (r²SCAN, r²SCAN+rVV10, PBEsol, RPBE) (1 atoms): 45 s on 16 vCPUs (AMD EPYC).", "r²SCAN single point in VASP, with Bader's charges by critic2 (72 atoms): 201 s on 32 vCPUs (Intel Xeon)."]}